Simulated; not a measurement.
{"formula": "Ag(VO)2(PO4)2", "space_group": "P2_1/c", "property": "band gap and magnetic moments under pressure", "method": {"name": "r²SCAN+U (U = 1 eV on V), from cells of slightly less and more volume with the shape and atoms relaxed, at 0 K", "program": "dft", "known_error": "In our tests of r²SCAN on nine mostly stiff crystals without moments, the gap's dE/d ln V was on average 1.0 eV from the measured one and its dE/dP 7 meV per GPa, though a soft crystal's error per GPa can be many times that, and those tests say nothing of a magnet's slopes."}, "notes": ["The remaining notes are on the crystal's structure and ground state.", "r²SCAN+U can choose the wrong magnetic order, or give one to a crystal that really has none.", "A U can give moments to a compound with one d electron that really has none, as it does the metal SrVO₃, and VO₂, whose ions really pair."], "structure": {"cell": {"a": 5.253, "b": 8.12, "c": 16.939, "beta": 92.33}, "sites": [["Ag", "4e", 0.0581, 0.2174, 0.1823], ["V", "4e", 0.1472, 0.6334, 0.5708], ["V", "4e", 0.4636, 0.0329, 0.3514], ["P", "4e", 0.3518, 0.0774, 0.8167], ["P", "4e", 0.3682, 0.235, 0.516], ["O", "4e", 0.1109, 0.0322, 0.8595], ["O", "4e", 0.138, 0.1462, 0.0124], ["O", "4e", 0.1859, 0.6887, 0.1101], ["O", "4e", 0.2298, 0.5764, 0.8203], ["O", "4e", 0.3219, 0.5055, 0.2344], ["O", "4e", 0.3414, 0.1104, 0.4469], ["O", "4e", 0.3473, 0.1359, 0.5937], ["O", "4e", 0.353, 0.2347, 0.3014], ["O", "4e", 0.3813, 0.6737, 0.4855], ["O", "4e", 0.4041, 0.5195, 0.6408]], "relaxed_in": "r²SCAN+U (U = 1 eV on V)", "starting_structure": "a measured one from the Crystallography Open Database"}, "values": {"gap_slope_with_pressure_meV_per_GPa": 13.0, "gap_slope_with_log_volume_eV": -1.05, "least_direct_gap_slope_with_log_volume_eV": -1.01, "log_moment_slope_with_log_volume": 0.19, "hydrostatic_bulk_modulus_GPa": 80.9}, "ground_state": {"method": "r²SCAN+U", "program": "dft", "energy_above_hull_meV_per_atom": 0, "band_gap_eV": 0.69, "magnetic_order": "antiferromagnetic"}, "notes_on_the_results": {"notes": ["With 2% less and more volume (steps of 0.02 in ln V), and the shape and atoms relaxed, in the same magnetic order, the pressure changes by +1.77 and −1.46 GPa, which is a bulk modulus of 80.9 GPa. Each 1% of volume changes a by 0.23%, b by 0.53% and c by 0.24%, and the angles too.", "The r²SCAN+U gap changes by +21 meV when squeezed and by −20 meV when stretched, so dE/d ln V is −1.05 eV and dE/dP is 13.0 meV per GPa.", "The least direct gap changes by +21 meV when squeezed and by −20 meV when stretched, so its dE/d ln V is −1.01 eV and its dE/dP is 12.5 meV per GPa.", "The integral of the spin density's size, which is 0.09 μB per atom, changes by −0.45% when squeezed and by +0.30% when stretched, so d ln m/d ln V is 0.19."]}, "run_times": {"this_property": ["r²SCAN+U relaxation in a fixed cell, 9 runs (120 atoms, 32 k-points, spin-polarised): from 9.8 min (4 steps) to 20 min (9 steps) on 16 vCPUs, summing to 2.2 h.", "r²SCAN+U single point with band energies, 3 runs (120 atoms, 32 k-points, bands at 23 k-points, spin-polarised): 5.1 to 6.5 min each on 16 vCPUs (AMD EPYC), summing to 17 min.", "Together these used 40 vCPU-hours."]}}